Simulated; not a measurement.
{"formula": "NaAs4O6Br", "space_group": "Pnma", "property": "refractive index and optical absorption", "method": {"name": "r²SCAN+rVV10 by independent particles, moved to HSE06's gap, without excitons, local fields, phonons or spin–orbit coupling", "program": "dft", "known_error": "In our tests on 54 crystals with direct gaps over 1.2 eV, it missed the refractive index measured below the gap by 3% on average, while Abbe numbers were about a quarter too high, and absorption near the edge was often only half the measured."}, "notes": ["Local fields would lower the index and the absorption most for light polarised perpendicular to its layers. In our tests on four layered semiconductors, that index less the one within the layers was 0.2 to 0.6 too high, so a large birefringence may be half the real one, and a small one many times too small or of the wrong sign.", "Coordinates of k are in the reciprocal axes of the conventional cell.", "The remaining notes are on the crystal's structure and ground state.", "The gap in r²SCAN+rVV10 is typically 20 to 30% too narrow, by our tests."], "structure": {"cell": {"a": 18.675, "b": 5.237, "c": 7.992}, "sites": [["Na", "4c", 0.0567, 0.25, 0.0942], ["As", "4c", 0.0449, 0.25, 0.6486], ["As", "4c", 0.1791, 0.25, 0.4069], ["As", "4c", 0.3337, 0.25, 0.7072], ["As", "4c", 0.3863, 0.25, 0.3304], ["O", "4c", 0.1389, 0.25, 0.61], ["O", "4c", 0.4051, 0.25, 0.5502], ["O", "8d", 0.0463, 0.5011, 0.8028], ["O", "8d", 0.1214, 0.0013, 0.3229], ["Br", "4c", 0.2156, 0.25, 0.0004]], "relaxed_in": "r²SCAN+rVV10", "starting_structure": "a measured one from the Crystallography Open Database"}, "values": {"refractive_index_at_long_wavelengths": 1.99, "electronic_permittivity": 3.94, "refractive_index_at_589_nm": 2.04, "refractive_index_at_589_nm_by_polarisation": {"along a": 1.95, "along b": 2.12, "along c": 2.06}, "birefringence_at_long_wavelengths": 0.154, "birefringence_at_589_nm": 0.176, "abbe_number": 25, "onset_of_direct_absorption_at_1_per_μm_eV": 4.54, "onset_above_band_gap_eV": 0.22, "onset_of_direct_absorption_at_10_per_μm_eV": 4.77, "direct_absorption_at_589_nm_per_μm": 0, "efficiency_of_an_ideal_solar_cell_0.5_μm_thick_by_direct_absorption_percent": 0.0}, "ground_state": {"method": "r²SCAN+rVV10", "program": "dft", "energy_above_hull_meV_per_atom": 0, "magnetic_order": "none"}, "notes_on_the_results": {"notes": ["Every transition is moved up by 0.74 eV, which makes the least direct gap 4.42 eV, as in HSE06. The band gap in HSE06 is 4.32 eV, and without phonons nothing is absorbed between the two.", "The transition across r²SCAN+rVV10's least direct gap, at a point near k = (0, 0, 0.17), is weak: its Kane energy 2|p|²/m is 0.03 eV, as a mean over polarisations (0.09 along a, 0.00 along b and 0.00 along c). The first transition at that point whose mean Kane energy is 1 eV or more lies 1.12 eV higher.", "Some polarisation reaches 1 per μm at 4.50 eV, and at 4.66 eV all of them do, a spread of 0.16 eV. By axis, it is first reached at 4.50 eV along a, 4.66 eV along b and 4.52 eV along c.", "Up to 11 eV, the mean ε₂, smoothed by 0.1 eV, has a peak of 6.4 at 6.8 eV.", "The onsets share the error of HSE06's gap. In our tests on crystals other than halides to which it gave 4 to 6 eV, HSE06 missed 14 measured band gaps by 0.4 eV on average, nearly always too narrow, and 28 edges of absorption by as much, either way."]}, "run_times": {"this_property": ["HSE06 single point with band energies (48 atoms, 8 k-points, bands at 8 k-points): 56 s on 32 vCPUs (AMD EPYC).", "r²SCAN+rVV10 single point with independent-particle optics (48 atoms, 24 k-points, 12-point k-mesh for the optics, 383 bands, k·p interpolation between the k-points): 53 s on 16 vCPUs (AMD EPYC).", "r²SCAN+rVV10 single point with independent-particle optics (48 atoms, 24 k-points, 1 k-point for the optics, 88 empty bands): 43 s on 16 vCPUs (AMD EPYC).", "Together these used 55 vCPU-minutes."]}}